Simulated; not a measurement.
{"formula": "AgBiSeF2", "space_group": "Cmcm", "property": "effective masses", "method": {"name": "r²SCAN without spin–orbit coupling or phonons, as the bare bands' conductivity masses, averaged over each edge's carriers at 300 K", "program": "The DFT code and BoltzTraP2 26.3.1", "known_error": "Without spin–orbit coupling, masses in compounds of Tl, Pb, Bi, Po or At can be far off, and in our tests on two lead chalcogenides were about four times the measured ones or more."}, "notes": ["A carrier's mass is the harmonic mean over directions.", "The distance to the next band is the least at one k-point, among the states within 0.1 eV of the edge.", "Spin–orbit coupling on its heavy atoms can change the masses markedly.", "Coordinates of k are in the reciprocal axes of the conventional cell.", "The remaining notes are on the crystal's structure and ground state.", "r²SCAN puts Cu's and Ag's filled d levels too high, so such a compound's gap is typically 1 to 2 eV too narrow, and can close.", "With spin–orbit coupling a gap in r²SCAN is usually too narrow, so it needn't be nearer the real one than the gap without."], "values": {"electron_mass_mₑ": 0.49, "electron_masses_by_direction_mₑ": {"along a": 0.32, "along c": 0.62, "along b": 0.71}, "electron_density_of_states_mass_mₑ": 0.54, "effective_density_of_conduction_states_at_300_K_per_cm3": 9.8e+18, "conduction_bottom_at": "zone-boundary point k = (0, 1, 0)", "distance_to_the_next_conduction_band_eV": 0.18, "hole_mass_mₑ": 0.62, "hole_masses_by_direction_mₑ": {"along a": 0.3, "along c": 1.3, "along b": 1.5}, "hole_density_of_states_mass_mₑ": 0.83, "effective_density_of_valence_states_at_300_K_per_cm3": 1.9e+19, "valence_top_at": "Γ", "distance_to_the_next_valence_band_eV": 0.55}, "structure": {"cell": {"a": 3.932, "b": 15.316, "c": 7.216}, "sites": [["Ag", "4a", 0, 0, 0], ["Bi", "4c", 0, 0.2597, 0.25], ["Se", "4c", 0, 0.8921, 0.25], ["F", "8f", 0, 0.3001, 0.5636]], "relaxed_in": "r²SCAN", "starting_structure": "a calculated one from the Open Quantum Materials Database"}, "ground_state": {"method": "r²SCAN", "program": "dft", "energy_above_hull_meV_per_atom": 104, "magnetic_order": "none"}, "run_times": {"this_property": ["r²SCAN single point with band energies (10 atoms, 48 k-points, bands at 64 k-points): 16 s on 4 vCPUs (AMD EPYC).", "r²SCAN single point with band energies, 5 runs (10 atoms, 48 k-points): from 9 s (bands at 223 k-points) to 12 s (bands at 320 k-points) on 16 vCPUs (AMD EPYC), summing to 52 s.", "BoltzTraP2, band interpolation and Boltzmann transport (10 atoms, 4 bands, 746 irreducible k-points): 33 s on 4 vCPUs (AMD EPYC).", "Together these used 17 vCPU-minutes."]}}